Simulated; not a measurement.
{"material": "amorphous Ge₀.₆Zr₀.₄O₂ on monolayer WS₂", "family": "amorphous insulators on monolayer channels", "design": {"channel": "WS2", "host": "Ge", "guest": "Zr", "share": 0.4, "nitrogen": 0}, "what": "one cell of amorphous Ge₀.₆Zr₀.₄O₂", "formula": "Zr14Ge21O70", "method": "Quenched from the melt with the learned potential PET-MAD, which also gave the vibrations, and relaxed with its cell in r²SCAN (our DFT code). The gap with vibrations is from one snapshot, so its difference from the gap at rest is noisy. A gap is at Γ. It passes over one filled level for every 20 anions, and up to as many empty ones that are spread over fewer than ten atoms. The optical permittivity is from r²SCAN in VASP.", "check_against_measurements": {"summary": "This method failed its check, against 20 barriers for holes by photoemission on MoS₂ and WS₂ of one or more layers. A change of insulator was 1.31 eV off (root mean square), where 0.5 was allowed and predicting no change gives 1.28. The values were 1.0 eV off, and the worst, one each of TiO₂ and ZnO, 2.5 eV. Three changes of channel on silica were 0.95 eV off, against 0.57. Six conduction edges by internal photoemission were from 0.4 eV too low to 1.4 eV too high. These figures are from before hydrogen was tethered to the anions in the melt. The channel's gap, which the barrier for electrons subtracts, is unchecked, as are the density, the permittivity and the bonds.", "properties": {}}, "caveats": ["By our own rule, a cell is partly crystallised if its cations' strongest Bragg peak is over half a perfect crystal's. Glassy ones have 0.15 to 0.4 of it, and some lie between.", "The hybrid's gaps of these glasses can miss those of real films by about 2 eV either way. Silica's is 9.9 eV against a measured 8.9 (Afanas'ev and Stesmans, 2000)."], "quench_ps": 14.7, "partly_crystallised": false, "density_g_cm3": 4.029, "optical_permittivity_zz": 3.079, "gap_ev": {"r2scan": 4.186, "hse06": 5.302, "dielectric_dependent_pbe0": 6.807, "dielectric_dependent_pbe0_with_vibrations": 6.345}, "cations": {"Ge": {"anions_around": 4.19, "median_bond_angstrom": 1.76}, "Zr": {"anions_around": 5.786, "median_bond_angstrom": 2.121}}, "largest_force_left_ev_angstrom": 0.026, "structure_from_learned_potential": {"lattice_angstrom": [[11.689, 0.0, 0.0], [0.0, 11.689, 0.0], [0.0, 0.0, 11.689]], "sites_fractional": [["O", 0.5762, 0.2215, 0.7962], ["O", 0.996, 0.5823, 0.2868], ["O", 0.4096, 0.3142, 0.8945], ["O", 0.1822, 0.3643, 0.2613], ["O", 0.4843, 0.1074, 0.0059], ["O", 0.1571, 0.6371, 0.7026], ["O", 0.7842, 0.3178, 0.8676], ["Zr", 0.8935, 0.9933, 0.7472], ["Zr", 0.8326, 0.5063, 0.5221], ["O", 0.1986, 0.2265, 0.8057], ["Ge", 0.5569, 0.4957, 0.4568], ["O", 0.1954, 0.3207, 0.0312], ["O", 0.8571, 0.4402, 0.0713], ["Zr", 0.5568, 0.6504, 0.7018], ["Zr", 0.7069, 0.7893, 0.5108], ["O", 0.8225, 0.6772, 0.4195], ["Ge", 0.8963, 0.3114, 0.7733], ["O", 0.1696, 0.8382, 0.8019], ["O", 0.8587, 0.8692, 0.8627], ["O", 0.8648, 0.6312, 0.789], ["Ge", 0.899, 0.1031, 0.1381], ["Ge", 0.5333, 0.23, 0.9401], ["Ge", 0.7728, 0.329, 0.0168], ["O", 0.9236, 0.3976, 0.4345], ["O", 0.4057, 0.329, 0.1548], ["O", 0.2504, 0.4691, 0.8423], ["Ge", 0.2588, 0.3273, 0.8982], ["O", 0.2231, 0.0991, 0.6277], ["O", 0.9224, 0.1388, 0.2804], ["O", 0.5924, 0.2862, 0.5894], ["Ge", 0.0964, 0.006, 0.9965], ["O", 0.3438, 0.5482, 0.2297], ["O", 0.046, 0.7444, 0.4702], ["O", 0.7422, 0.0587, 0.7271], ["Zr", 0.9548, 0.2659, 0.5337], ["O", 0.6511, 0.7251, 0.8203], ["Ge", 0.7924, 0.7598, 0.7864], ["O", 0.6702, 0.8267, 0.3239], ["O", 0.2358, 0.0306, 0.9467], ["Ge", 0.4474, 0.9217, 0.5863], ["O", 0.7919, 0.1625, 0.501], ["O", 0.4986, 0.5116, 0.8144], ["O", 0.8027, 0.8382, 0.6502], ["Zr", 0.9755, 0.5703, 0.0953], ["Ge", 0.4552, 0.4468, 0.2318], ["Ge", 0.257, 0.7629, 0.7096], ["Ge", 0.2566, 0.8289, 0.4258], ["O", 0.8885, 0.9448, 0.4483], ["O", 0.0208, 0.1229, 0.4712], ["O", 0.9377, 0.1822, 0.7101], ["Zr", 0.3821, 0.0267, 0.1182], ["O", 0.5418, 0.8006, 0.6063], ["Ge", 0.8354, 0.0763, 0.3861], ["Zr", 0.0184, 0.5618, 0.7905], ["O", 0.3906, 0.8959, 0.4485], ["O", 0.3061, 0.8781, 0.1081], ["O", 0.6287, 0.9688, 0.4837], ["O", 0.0075, 0.396, 0.8224], ["O", 0.3454, 0.3181, 0.6441], ["O", 0.5112, 0.5057, 0.5996], ["O", 0.1824, 0.5376, 0.4641], ["O", 0.2429, 0.7438, 0.5541], ["Zr", 0.4939, 0.3531, 0.7068], ["Ge", 0.2598, 0.2848, 0.1635], ["O", 0.1072, 0.3204, 0.5909], ["O", 0.8076, 0.1925, 0.0661], ["O", 0.983, 0.5689, 0.6023], ["O", 0.336, 0.8989, 0.6898], ["O", 0.8467, 0.9631, 0.1116], ["O", 0.1484, 0.613, 0.1414], ["Ge", 0.1127, 0.6319, 0.5526], ["Zr", 0.3065, 0.7121, 0.1373], ["O", 0.2473, 0.7344, 0.3129], ["O", 0.4872, 0.0562, 0.628], ["O", 0.5826, 0.513, 0.1936], ["O", 0.717, 0.0629, 0.2928], ["O", 0.6989, 0.6383, 0.6006], ["O", 0.8722, 0.7085, 0.1003], ["Zr", 0.18, 0.5312, 0.296], ["O", 0.039, 0.1122, 0.0834], ["O", 0.0624, 0.8696, 0.05], ["Ge", 0.6096, 0.967, 0.3303], ["O", 0.6953, 0.4527, 0.4385], ["Zr", 0.1898, 0.007, 0.769], ["O", 0.4622, 0.4106, 0.3783], ["O", 0.3569, 0.6344, 0.9916], ["O", 0.4776, 0.7382, 0.1795], ["O", 0.375, 0.6778, 0.757], ["O", 0.1588, 0.9418, 0.4206], ["Ge", 0.9559, 0.7104, 0.3553], ["Ge", 0.0355, 0.9775, 0.4953], ["Zr", 0.6056, 0.6757, 0.2467], ["Ge", 0.9341, 0.843, 0.1235], ["O", 0.033, 0.0275, 0.8584], ["Ge", 0.2169, 0.2456, 0.6519], ["O", 0.04, 0.6056, 0.9488], ["O", 0.5572, 0.6408, 0.4056], ["O", 0.6209, 0.3218, 0.0235], ["O", 0.0365, 0.9544, 0.6441], ["O", 0.2729, 0.1386, 0.1807], ["Ge", 0.3659, 0.565, 0.8651], ["O", 0.4929, 0.997, 0.2465], ["Zr", 0.6429, 0.1274, 0.6118], ["O", 0.8457, 0.3761, 0.6441], ["O", 0.9715, 0.8299, 0.2687]]}, "structure_after_r2scan": {"lattice_angstrom": [[11.428, -0.203, 0.166], [-0.203, 11.476, 0.134], [0.166, 0.134, 12.334]], "sites_fractional": [["O", 0.5624, 0.2548, 0.8194], ["O", 0.9989, 0.5818, 0.2757], ["O", 0.398, 0.3473, 0.9482], ["O", 0.1858, 0.3557, 0.2709], ["O", 0.4844, 0.1266, 0.0164], ["O", 0.1839, 0.5805, 0.6826], ["O", 0.8094, 0.2803, 0.8916], ["Zr", 0.868, 0.0077, 0.7304], ["Zr", 0.8318, 0.5165, 0.5427], ["O", 0.1729, 0.2528, 0.8438], ["Ge", 0.5687, 0.5043, 0.4536], ["O", 0.1856, 0.3247, 0.0589], ["O", 0.8716, 0.4457, 0.0659], ["Zr", 0.5472, 0.6493, 0.6882], ["Zr", 0.7078, 0.7885, 0.4943], ["O", 0.8396, 0.68, 0.428], ["Ge", 0.8941, 0.3219, 0.7786], ["O", 0.133, 0.7763, 0.7653], ["O", 0.8135, 0.8918, 0.8438], ["O", 0.868, 0.6579, 0.7772], ["Ge", 0.894, 0.1058, 0.1423], ["Ge", 0.5244, 0.2612, 0.956], ["Ge", 0.7816, 0.3305, 0.0233], ["O", 0.9382, 0.4127, 0.4627], ["O", 0.415, 0.3166, 0.1799], ["O", 0.2414, 0.4917, 0.878], ["Ge", 0.2461, 0.3463, 0.9296], ["O", 0.2147, 0.105, 0.6756], ["O", 0.9599, 0.1294, 0.2668], ["O", 0.5828, 0.2744, 0.5833], ["Ge", 0.0613, 0.9905, 0.9734], ["O", 0.3539, 0.5427, 0.2232], ["O", 0.077, 0.7261, 0.4468], ["O", 0.7168, 0.0758, 0.6996], ["Zr", 0.9593, 0.2738, 0.5492], ["O", 0.6358, 0.7204, 0.8039], ["Ge", 0.7752, 0.7719, 0.7669], ["O", 0.701, 0.831, 0.3126], ["O", 0.2033, 0.9831, 0.9174], ["Ge", 0.4283, 0.908, 0.5666], ["O", 0.8058, 0.1707, 0.4906], ["O", 0.4973, 0.5094, 0.8018], ["O", 0.7881, 0.8511, 0.6364], ["Zr", 0.9809, 0.5827, 0.0919], ["Ge", 0.4654, 0.4432, 0.2422], ["Ge", 0.2553, 0.7269, 0.6912], ["Ge", 0.2395, 0.8071, 0.4181], ["O", 0.8958, 0.9469, 0.441], ["O", 0.0229, 0.1309, 0.4671], ["O", 0.9324, 0.1911, 0.714], ["Zr", 0.4031, 0.0314, 0.1337], ["O", 0.5298, 0.7941, 0.5896], ["Ge", 0.8702, 0.0916, 0.3827], ["Zr", 0.0264, 0.599, 0.7898], ["O", 0.3804, 0.8781, 0.4365], ["O", 0.3325, 0.8787, 0.105], ["O", 0.6372, 0.9611, 0.4649], ["O", 0.9956, 0.4284, 0.8131], ["O", 0.3389, 0.3223, 0.6892], ["O", 0.51, 0.5067, 0.5886], ["O", 0.1774, 0.5106, 0.4462], ["O", 0.2529, 0.7131, 0.542], ["Zr", 0.5024, 0.3527, 0.7], ["Ge", 0.2614, 0.2784, 0.1748], ["O", 0.1091, 0.321, 0.6167], ["O", 0.7953, 0.2088, 0.108], ["O", 0.9859, 0.5914, 0.6069], ["O", 0.3126, 0.8789, 0.6694], ["O", 0.8227, 0.9654, 0.1303], ["O", 0.1594, 0.6052, 0.1297], ["Ge", 0.1262, 0.5992, 0.5444], ["Zr", 0.3355, 0.7087, 0.1341], ["O", 0.2528, 0.7264, 0.3002], ["O", 0.4759, 0.0453, 0.5964], ["O", 0.6017, 0.5083, 0.2089], ["O", 0.7427, 0.0837, 0.3007], ["O", 0.7021, 0.6414, 0.5981], ["O", 0.834, 0.7028, 0.1353], ["Zr", 0.181, 0.5269, 0.2858], ["O", 0.0154, 0.107, 0.0499], ["O", 0.0181, 0.8579, 0.041], ["Ge", 0.6398, 0.9704, 0.3194], ["O", 0.7063, 0.4499, 0.4516], ["Zr", 0.1652, 0.964, 0.7588], ["O", 0.4666, 0.4206, 0.3836], ["O", 0.3925, 0.6407, 0.9932], ["O", 0.5104, 0.734, 0.1752], ["O", 0.3755, 0.6825, 0.768], ["O", 0.165, 0.9396, 0.4351], ["Ge", 0.9685, 0.7064, 0.3497], ["Ge", 0.0369, 0.9807, 0.4972], ["Zr", 0.646, 0.6756, 0.2324], ["Ge", 0.9058, 0.8423, 0.1413], ["O", 0.008, 0.0095, 0.8401], ["Ge", 0.2033, 0.2521, 0.7013], ["O", 0.0216, 0.6295, 0.948], ["O", 0.5932, 0.6503, 0.3988], ["O", 0.6289, 0.3477, 0.0243], ["O", 0.0213, 0.9562, 0.6379], ["O", 0.2709, 0.1279, 0.1788], ["Ge", 0.3781, 0.5676, 0.8756], ["O", 0.5184, 0.0013, 0.2479], ["Zr", 0.6388, 0.1177, 0.5704], ["O", 0.8321, 0.3799, 0.6576], ["O", 0.9799, 0.8298, 0.264]]}, "run_times": ["r²SCAN and HSE06 on the channel in our DFT code, 2 runs (3 to 12 atoms): 22 to 28 s each on 16 vCPUs (AMD EPYC, Intel Xeon).", "melt, quench and vibrations of the glass with PET-MAD, 6 runs (105 atoms): 1,312 to 3,438 s each on 4 vCPUs (AMD EPYC, Intel Xeon).", "r²SCAN relaxation of the glass in our DFT code, 6 runs (105 atoms): 125 to 722 s each on 16 vCPUs (AMD EPYC, Intel Xeon).", "levels of the glass in our DFT code, once with HSE06 and twice with dielectric-dependent PBE0, 6 runs (105 atoms): 249 to 643 s each on 16 vCPUs (AMD EPYC, Intel Xeon).", "melt and quench of the film with PET-MAD, 16 runs (132 atoms): 806 to 3,617 s each on 4 vCPUs (AMD EPYC, Intel Xeon).", "relaxation of the sheet on the film with PET-MAD and D3, 16 runs (168 atoms): 382 to 946 s each on 4 vCPUs (AMD EPYC, Intel Xeon).", "r²SCAN+rVV10 relaxation of the stack in our DFT code, 16 runs (168 atoms): 64 to 128 s each on 16 vCPUs (AMD EPYC, Intel Xeon)."]}